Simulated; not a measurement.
{"material": "A free film of polar orthorhombic (Pca2₁) HfO2 with (001) faces, 3 layers of cations thick, in a 1×2 cell, at its crystal's own lattice, with 1 × (O²⁻ added on the polarisation's positive face and O²⁻ taken off on its negative one) in the cell", "series": ["A free film of polar orthorhombic (Pca2₁) HfO2 with (001) faces, in a 1×2 cell, at its crystal's own lattice, with 1 × (O²⁻ added on the polarisation's positive face and O²⁻ taken off on its negative one) in the cell. What changes is the thickness.", "A free film of a compound in the phase polar orthorhombic (Pca2₁) with (001) faces, 3 layers of cations thick, in a 1×2 cell, at its crystal's own lattice, with 1 × (O²⁻ added on the polarisation's positive face and O²⁻ taken off on its negative one) in the cell. What changes is the compound."], "method": "Plane-wave PAW DFT in VASP 6.6.1, with static nuclei and a 600 eV cutoff, on a neutral periodic film of Hf12O24 with 14 Å of vacuum and a dipole correction. It was cut from the crystal's r²SCAN+rVV10 structure (indexed on a cell of 5.225, 5.015 and 5.038 Å at 90.0°, 90.0° and 90.0°), with a face of 5.015 × 10.449 Å at 90.0°. Energies are on a 2×1 k-mesh that is shifted off Γ. Levels are on a 2×1 one with Γ, which can miss a band's edge, and so are HSE06's energies, as differences from r²SCAN+rVV10's. One-shot HSE06 is HSE06's energy and levels on r²SCAN+rVV10's orbitals, without self-consistency. There is no vibrational energy, substrate or electrode. The learned potential PET-MAD, with an electrostatic term of ours, relaxed 750 arrangements of a face on 1 cut of the crystal, with the inside held, and then 63 whole films. It also relaxed 13 starts made from the forms that like films take at another thickness or strain, in a smaller cell or in a like compound. With steps from PET-MAD, r²SCAN+rVV10 relaxed 3 structures, and this is the lowest that keeps the phase. The others ended +0.05 and -3.35 eV from it. No larger cell was searched, and no other phase unless this film or a like one fell into it. Its cations were cut only as they can be in the face's smallest cell. Every atom was free, with no symmetry. The other functionals' values are single points on that structure and on its crystal's. By our own marks, a film keeps its phase if at most a twentieth of its middle layers' bonds break, as few are new, and as vectors they lie within 0.35 Å of the crystal's on average. A bond that moves by over 1.2 Å counts as broken.", "known_errors": ["We have no measured energy for this sort of ending.", "The crystals' ionisation energies in HSE06, one-shot or self-consistent, against 9 from photoemission on oxides and GaN: 7% off on average (our mark is 10%), and 3 are too large in size; the changes between them are 71% off (mark 50%), and 24 of 27 go the right way. This missed our marks.", "A search with twice the effort, from another seed, found a lower form, by over 0.02 J/m², in 3 of 34 films with an ending or moved ions that keep their phase. The largest gain was 0.09 J/m², or 8% of their mean surface energy.", "The records give the forms so found, but a film with no such start may have missed as much.", "In PBEsol, Quantum ESPRESSO's energies for each area differ from VASP's by 1.1% on average, in 82 of our bare films.", "On average over the 348 of our bare HfO2 films that had both, one-shot HSE06 differs from self-consistent HSE06 by 0.3% in the energy for each area, +0.05 eV (+0.6%) in the ionisation energy and +0.13 eV (+2.5%) in the gap.", "Another code, our DFT code, with its own PAW files, puts the polar, antipolar and tetragonal crystals' r²SCAN+rVV10 energies over the monoclinic's within 2.1 meV per cation of VASP's, and within 3.5%."], "doubts": ["Some of these results are doubtful; see the notes after them."], "thickness_at_the_crystal's_density_nm": 0.76, "r²SCAN+rVV10_phase": "Of the 56 bonds that its middle has as cut, it has broken 2, and it has made 2 new. As vectors they lie 0.34 Å from the crystal's. The coordination there is 6.5. So it keeps its phase. It is only metastable, as another film that was found lies 3.35 eV a cell (279 meV per cation) lower in r²SCAN+rVV10, at the same lattice. Of the 56 bonds that that one's middle has as cut, it has broken 20, and it has made 4 new. As vectors they lie 0.83 Å from the crystal's. The coordination there is 5.6. So it has left its phase, as it was cut. Of the compound's crystals that we calculated, each turned and strained to fit, the nearest to its middle is tetragonal (P4₂/nmc), with the atoms a root-mean-square 0.29 Å off, and the next is polar orthorhombic (Pmn2₁), at 0.34 Å. That is no close fit.", "energies": {"about": "The film's energy over that of its crystal, for the area of its two faces, so it's their mean.", "surface_energy_J_per_m2": {"r²SCAN+rVV10": 2.376, "r²SCAN": 2.11, "PBEsol": 1.975, "LDA": 2.237, "one-shot HSE06": 1.946, "HSE06": 1.941, "spread_as_percent_of_the_main_value": 18}, "the_compound's_usual_phase": "monoclinic (P2₁/c)", "the_film's_energy_over_that_phase's_crystal_meV_per_cation": {"r²SCAN+rVV10": 1339.9, "r²SCAN": 1211.7, "PBEsol": 1136.7, "LDA": 1267.9, "one-shot HSE06": 1132.7, "HSE06": 1130.4}, "its_own_crystal's_part_of_that_meV_per_cation": {"r²SCAN+rVV10": 44.8, "r²SCAN": 61.7, "PBEsol": 60.0, "LDA": 48.6, "one-shot HSE06": 71.9, "HSE06": 72.4}, "energy_of_the_change_from_the_bare_film_eV": {"for": "each pair of charges", "r²SCAN+rVV10": -2.078, "r²SCAN": -2.145, "PBEsol": -2.163, "LDA": -2.053, "one-shot HSE06": -2.159, "HSE06": -2.149, "methods_agree_on_the_sign": "yes"}}, "r²SCAN+rVV10_stress": {"about": "The film's stress beyond its crystal's, as the mean of its two faces. It's positive where a face would shrink, and x is along the cell's first axis.", "surface_stress_N_per_m": {"xx": -0.44, "yy": 0.87, "xy": -0.51}}, "r²SCAN+rVV10_polarisation": {"the_crystal's_bound_charge_by_formal_charges": "1.82 e on each face of the cell (56 μC/cm²), positive on the bottom", "opposite_charge_of_the_moved_ions_e": 2, "cations'_mean_shift_against_the_anions_along_x_y_and_the_normal_A": {"in_the_crystal": [0.0, 0.0, -0.287], "in_the_film's_middle": [0.038, 0.052, -0.31]}, "about_that_shift": "The film's is the crystal's, plus the mean change in each middle cation's offset from the centre of the 8 anions that are its nearest in the unstrained crystal. ", "that_shift_in_the_middle_along_the_crystal's_as_percent_of_it": 108}, "levels_eV": {"the_top's_vacuum_over_the_bottom's": {"r²SCAN+rVV10": -0.76, "r²SCAN": -0.77, "PBEsol": -0.71, "LDA": -0.69, "HSE06": -0.84}, "about_the_edges": "Against the vacuum beside each face. The film's own edges are its last filled and first empty levels, wherever in the film they lie. The crystal's edges are those of the bulk, placed by the mean potential at the middle layers' cations, so they leave out surface states and confinement.", "the_film's_own_edges": {"r²SCAN+rVV10": {"top": {"ionisation_energy": 7.22, "electron_affinity": 3.56}, "bottom": {"ionisation_energy": 7.99, "electron_affinity": 4.33}, "gap": 3.66}, "one-shot HSE06": {"top": {"ionisation_energy": 7.98, "electron_affinity": 3.1}, "bottom": {"ionisation_energy": 8.75, "electron_affinity": 3.87}, "gap": 4.88}, "HSE06": {"top": {"ionisation_energy": 7.92, "electron_affinity": 3.17}, "bottom": {"ionisation_energy": 8.76, "electron_affinity": 4.02}, "gap": 4.74}}, "the_crystal's_edges": {"r²SCAN+rVV10": {"top": {"ionisation_energy": 7.88, "electron_affinity": 2.87}, "bottom": {"ionisation_energy": 8.65, "electron_affinity": 3.64}, "gap": 5.01}, "one-shot HSE06": {"top": {"ionisation_energy": 8.64, "electron_affinity": 2.36}, "bottom": {"ionisation_energy": 9.41, "electron_affinity": 3.13}, "gap": 6.27}, "HSE06": {"top": {"ionisation_energy": 8.62, "electron_affinity": 2.45}, "bottom": {"ionisation_energy": 9.46, "electron_affinity": 3.29}, "gap": 6.18}}, "change_in_the_crystal's_ionisation_energy_from_the_bare_film_as_the_faces'_mean": {"r²SCAN+rVV10": 0.6, "one-shot HSE06": 0.6, "HSE06": 0.62, "methods_agree_on_the_sign": "yes"}}, "r²SCAN+rVV10_structure": {"about": "Coordinations are Hoppe's effective ones, with their weighted bond lengths. An anion's charge is Bader's, with its hydrogens'. A face's anions are those down to 1.2 Å under its outer layer of cations.", "space_group_within_0.05_A": "P1", "its_cut_leaves_two_like_faces": false, "the_crystal": {"coordination": 6.8, "bond_A": 2.131, "bader_charge_e": 2.66, "anions": ["8 O on 3 cations at 2.10 Å, -1.32 e", "8 O on 4 cations at 2.17 Å, -1.34 e"]}, "layers_of_cations_from_the_top": {"coordination": [5.1, 6.5, 4.8], "bond_A": [2.067, 2.116, 2.038], "bader_charge_e": [2.58, 2.64, 2.56]}, "spacings_between_them_A": [2.484, 2.525], "their_changes_from_the_crystal's_percent": [-1.4, 0.2], "each_face's_anions_and_any_foreign_ones_inside": {"top": ["3 O on 2 cations at 2.00 Å, -1.23 e", "4 O on 3 cations at 2.16 Å, -1.33 e", "1 O on 4 cations at 2.18 Å, -1.35 e"], "bottom": ["5 O on 2 cations at 1.97 Å, -1.23 e", "2 O on 4 cations at 2.21 Å, -1.34 e"]}, "cell_A": [[5.015, 0.0, 0.0], [0.0, 10.449, 0.0], [0.0, 0.0, 21.6]], "fractional_positions": {"O": "0.4782 0.1078 0.6754; 0.4997 0.8356 0.6737; 0.4881 0.3847 0.6685; 0.8987 0.5650 0.6001; 0.0421 0.3008 0.5944; 0.0714 0.8147 0.5906; 0.9321 0.0590 0.5903; 0.4421 0.6277 0.5662; 0.5466 0.8799 0.5584; 0.4491 0.1275 0.5579; 0.5286 0.3690 0.5524; 0.0677 0.4330 0.4916; 0.0307 0.9056 0.4719; 0.9689 0.6602 0.4686; 0.9352 0.1775 0.4644; 0.4814 0.6331 0.4471; 0.5372 0.8885 0.4434; 0.4650 0.1270 0.4408; 0.5207 0.3868 0.4343; 0.0421 0.3629 0.3682; 0.0177 0.9613 0.3552; 0.0348 0.6501 0.3507; 0.5520 0.8388 0.3288; 0.5672 0.1486 0.3246", "Hf": "0.6685 0.2338 0.6237; 0.2999 0.9811 0.6226; 0.7215 0.7455 0.6160; 0.2441 0.4595 0.6084; 0.7129 0.5234 0.5078; 0.7453 0.0208 0.5041; 0.2806 0.7735 0.5025; 0.2705 0.2570 0.4963; 0.1840 0.5239 0.4068; 0.7377 0.2520 0.3878; 0.8430 0.8002 0.3852; 0.3957 0.9948 0.3633"}}, "notes_on_the_results": {"doubts": ["Any faces with which it leaves its phase are passed over, so its faces needn't be those that it has at other thicknesses.", "The bare film that its change counts from is only metastable, 0.84 J/m² over one that has left the phase, in r²SCAN+rVV10.", "No barrier towards the lower film was calculated, so this one may only rest on a shoulder on the way there."]}, "run_times": ["a crystal's r²SCAN+rVV10 relaxation in VASP, with steps from PET-MAD, 6 runs (12 atoms): 264 to 519 s each on 8 vCPUs (AMD EPYC).", "a search of the faces with the learned potential PET-MAD, 5 runs (18 to 36 atoms): 142 to 669 s each on 16 vCPUs (AMD EPYC).", "a film's r²SCAN+rVV10 relaxation in VASP, with steps from PET-MAD, 3 runs (36 atoms): 391 to 653 s each on 16 vCPUs (AMD EPYC, Intel Xeon).", "relaxations with the learned potential PET-MAD, 6 runs (18 to 36 atoms): 35 to 84 s each on 8 vCPUs (AMD EPYC, Intel Xeon).", "a film's single points in VASP, in r²SCAN+rVV10, r²SCAN, PBEsol and the LDA, with Bader's charges by critic2 (36 atoms): 423 s on 16 vCPUs (AMD EPYC).", "a film's one-shot HSE06 single point in VASP, after one in r²SCAN+rVV10, 2 runs (18 to 36 atoms): 124 to 273 s each on 16 vCPUs (AMD EPYC).", "a film's HSE06 single point in VASP, after one in r²SCAN+rVV10, 2 runs (18 to 36 atoms): 485 to 1,098 s each on 16 vCPUs (AMD EPYC).", "a crystal's single points in VASP, in r²SCAN+rVV10, r²SCAN, PBEsol and the LDA, with Bader's charges by critic2, 3 runs (12 to 24 atoms): 144 to 327 s each on 8 vCPUs (AMD EPYC).", "a crystal's one-shot HSE06 single point in VASP, after one in r²SCAN+rVV10, 4 runs (12 to 24 atoms): 109 to 200 s each on 8 vCPUs (AMD EPYC).", "a crystal's HSE06 single point in VASP, after one in r²SCAN+rVV10, 3 runs (12 to 24 atoms): 583 to 1,399 s each on 32 vCPUs (AMD EPYC).", "a crystal's r²SCAN+rVV10 relaxation in VASP, with steps from PET-MAD, 3 runs (12 to 24 atoms): 415 to 482 s each on 16 vCPUs (AMD EPYC).", "a crystal's single points in VASP, in r²SCAN+rVV10, r²SCAN, PBEsol and the LDA, with Bader's charges by critic2 (12 atoms): 176 s on 16 vCPUs (AMD EPYC).", "a film's r²SCAN+rVV10 relaxation in VASP, with steps from PET-MAD, 3 runs (18 atoms): 274 to 335 s each on 8 vCPUs (AMD EPYC, Intel Xeon).", "a film's single points in VASP, in r²SCAN+rVV10, r²SCAN, PBEsol and the LDA, with Bader's charges by critic2 (18 atoms): 410 s on 8 vCPUs (AMD EPYC).", "a crystal's HSE06 single point in VASP, after one in r²SCAN+rVV10 (12 atoms): 427 s on 16 vCPUs (AMD EPYC)."]}